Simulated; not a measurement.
{"formula": "Tl2SmErS4", "space_group": "P2/m", "property": "relaxed structure and formation energy", "method": {"name": "r²SCAN+rVV10", "program": "our DFT code"}, "notes": ["A learned potential took the relaxation's first steps, and DFT finished it. No distortion of lower symmetry was looked for, except any that an order of spins or orbitals brings, so the crystal may be unstable against one.", "The values with spin–orbit coupling rest on a further run, with no atom moved. All the others leave it out. In our tests on six compounds, our DFT code and VASP differed by 0.01 eV per atom on average in the coupling's effect on the formation energy.", "The hull is built from a list of measured and predicted phases of these elements, in the same method. Most of those were relaxed by a learned potential and then loosely by DFT, which in a few left the potential's cell as it was.", "A label such as Tl1 counts that element's sites, in the structure's order.", "Our list of phases has no other structure of this formula, so none was compared.", "Sm and Er are calculated as trivalent, with their 4f electrons held in the core, so those moments and levels are left out. Their PAW files are pslibrary's, regenerated with an added f projector that was set by agreement with VASP.", "Holding 4f in the core leaves false steps in formation energy from one lanthanide to the next. The energy above the hull mostly cancels these steps. A frozen 4f shell overstates the lanthanides' contraction. In our r²SCAN tests against measured cells, insulators' volumes were typically 2% too large with Pr or Nd and 1 to 2% too small with Dy to Tm, against 0.5% too large with Y, La or Lu. Sm's empty 4f level may really lie below the conduction band, and narrow the gap.", "The gap in r²SCAN+rVV10 is typically 20 to 30% too narrow, by our tests.", "With spin–orbit coupling a gap in r²SCAN+rVV10 is usually too narrow, so it needn't be nearer the real one than the gap without.", "Its values with spin–orbit coupling are our DFT code's without it, plus the changes that VASP finds in r²SCAN, since our DFT code can't add it with our PAW files that hold 4f electrons in the core."], "structure": {"cell": {"a": 6.954, "b": 4.012, "c": 7.805, "beta": 107.25}, "sites": [["Tl", "1a", 0, 0, 0], ["Tl", "1e", 0.5, 0.5, 0], ["Sm", "1f", 0, 0.5, 0.5], ["Er", "1g", 0.5, 0, 0.5], ["S", "2m", 0.2417, 0, 0.7028], ["S", "2n", 0.274, 0.5, 0.3005]], "relaxed_in": "r²SCAN+rVV10", "before_relaxation": {"source": "a calculated one from the Alexandria database", "space_group": "P2/m", "cell": {"a": 7.036, "b": 4.06, "c": 7.873, "beta": 107.31}, "sites": [["Tl", "1a", 0, 0, 0], ["Tl", "1e", 0.5, 0.5, 0], ["Sm", "1f", 0, 0.5, 0.5], ["Er", "1g", 0.5, 0, 0.5], ["S", "2m", 0.2405, 0, 0.7005], ["S", "2n", 0.2744, 0.5, 0.3025]]}}, "values": {"formation_energy_eV_per_atom": -1.72, "energy_above_hull_meV_per_atom": 4, "band_gap_eV": 1.66, "gap_is_direct": false, "least_direct_gap_eV": 1.86, "density_g_per_cm3": 6.82, "volume_Å3_per_atom": 25.99, "magnetic_order_without_4f_moments": "none", "formation_energy_with_spin_orbit_eV_per_atom": -1.684, "band_gap_with_spin_orbit_eV": 1.54, "least_direct_gap_with_spin_orbit_eV": 1.84, "dimensions_of_bonding": 3, "is_polar": false, "nearest_neighbours_Å": {"Er–S": 2.72, "Sm–S": 2.79, "Tl–S": 3.19}, "neighbours": {"Tl1": "6 S at 3.24 Å [TlS₆ octahedron, angles 76 to 104°]", "Tl2": "6 S at 3.19 Å [TlS₆ octahedron, angles 76 to 104°]", "Sm": "6 S (4 at 2.79 and 2 at 2.80 Å) [SmS₆ octahedron, angles 85 to 95°]", "Er": "6 S (2 at 2.72 and 4 at 2.73 Å) [ErS₆ octahedron, angles 86 to 94°]", "S1": "1 Er at 2.72 Å, 2 Sm at 2.79 Å and 3 Tl (2 at 3.19 and 1 at 3.24 Å)", "S2": "2 Er at 2.73 Å, 1 Sm at 2.80 Å and 3 Tl (1 at 3.19 and 2 at 3.24 Å)"}, "lowest_mixture_of_other_formulas": [{"formula": "TlErS2", "space_group": "R-3m", "share_of_atoms": 0.5, "formation_energy_eV_per_atom": -1.74, "structure_is_from": "the Materials Project"}, {"formula": "TlSmS2", "space_group": "R-3m", "share_of_atoms": 0.5, "formation_energy_eV_per_atom": -1.707, "structure_is_from": "the Materials Project"}], "energy_above_that_mixture_meV_per_atom": 4}, "notes_on_the_results": {"notes": ["Through its 6 S, Tl1 shares edges with 6 Tl, 4 Sm and 2 Er, and corners with 6 Er. Through its 6 S, Tl2 shares edges with 6 Tl, 2 Sm and 4 Er, and corners with 6 Sm. Through its 6 S, Sm shares edges with 6 Tl, 2 Sm and 4 Er, and corners with 6 Tl. Through its 6 S, Er shares edges with 6 Tl, 4 Sm and 2 Er, and corners with 6 Tl.", "The formation energy is relative to hcp Tl, rhombohedral Sm, hcp Er (taken without spin, though weak 5d moments would lower that metal by about 20 meV per atom in r²SCAN with 4f frozen) and orthorhombic S₈.", "No moments survive from a start with parallel spins.", "The band gap is indirect, from the zone-boundary point k = (0, 0, 0.5) to the zone-boundary point k = (0.5, 0.5, −0.5). The least direct gap lies at the zone-boundary point k = (0, 0, 0.5). Here k is in the reciprocal axes of the conventional cell.", "In VASP's r²SCAN, the gap with spin–orbit coupling is 1.59 eV, against 1.72 eV without it. Its band edges weren't searched for again with spin–orbit coupling, so its gap with that may be too wide."], "on_the_method": {"known_error": "On compounds with a large volume per atom in our tests, it missed measured formation enthalpies by 0.06 eV per atom and volumes by 1.7% on average. Its competing phases and elements may have used any of our builds. Put on one zero, their energies agreed within 0.13 meV per atom in nine of ten, but about one magnetic run in fifty ended in another state."}}, "run_times": {"relaxation_and_ground_state": ["The learned potential PET-OMat, first guess at the structure, which DFT may not use (8 atoms): 8 s on 4 vCPUs (AMD EPYC).", "Our DFT code, r²SCAN+rVV10 single point (8 atoms, 48 k-points, spin-polarised): 10 s on 4 vCPUs (Intel Xeon).", "Our DFT code, r²SCAN+rVV10 relaxation (8 atoms, 48 k-points, 5 steps): 16 s on 4 vCPUs (Intel Xeon).", "Our DFT code, r²SCAN+rVV10 relaxation (8 atoms, 200 k-points, 3 steps): 15 s on 16 vCPUs (Intel Xeon).", "Our DFT code, r²SCAN+rVV10 single point with band energies (8 atoms, 48 k-points, bands at 112 k-points): 10 s on 16 vCPUs (Intel Xeon).", "Our DFT code, r²SCAN+rVV10 single point with band energies, 2 runs (8 atoms, 48 k-points): 7 s (bands at 8 k-points) and 9 s (bands at 30 k-points) on 4 vCPUs (Intel Xeon)."]}}